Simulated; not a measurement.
{"formula": "SrTe2F10", "space_group": "C2/c", "property": "dielectric response", "method": {"name": "r²SCAN perturbation theory for the field, and r²SCAN+rVV10 finite displacements for the vibrations, at 0 K", "program": "dft", "known_error": "In our tests against measurements, in r²SCAN, electronic permittivities of main-group and closed-shell compounds were typically 4% too high (65 crystals), and static ones under 20 were 4% off (85, mostly measured at room temperature)."}, "notes": ["The indices and the reflectance, at normal incidence, hold well below the gap and above the vibrations, and the polarisability is by Clausius and Mossotti's relation. A single permittivity is a mean over directions, and the single index and the reflectance follow from the mean electronic permittivity. The principal indices are listed lowest first, and the birefringence is their spread.", "Tensors have x along a and y in the plane of a and b, and a Born tensor is that of the atom at its site's listed position, with a row for each direction of the field. An element's sites are numbered in the structure's order.", "The listed frequencies are harmonic, at Γ and transverse, with each degenerate set given once. Stability away from Γ wasn't calculated.", "The values leave out spin–orbit coupling.", "The remaining notes are on the crystal's structure and ground state.", "The gap of a halide in r²SCAN+rVV10 is typically 25 to 35% too narrow, by our tests."], "structure": {"cell": {"a": 16.938, "b": 4.642, "c": 9.758, "beta": 110.91}, "sites": [["Sr", "4e", 0, 0.0509, 0.25], ["Te", "8f", 0.1578, 0.4648, 0.5598], ["F", "8f", 0.0587, 0.251, 0.5502], ["F", "8f", 0.0692, 0.4181, 0.8636], ["F", "8f", 0.1055, 0.2657, 0.1567], ["F", "8f", 0.1653, 0.1006, 0.4532], ["F", "8f", 0.2019, 0.2629, 0.7459]], "relaxed_in": "r²SCAN+rVV10", "starting_structure": "a calculated one from the Open Quantum Materials Database"}, "values": {"static_permittivity": 9.52, "electronic_permittivity": 2.58, "ionic_permittivity": 6.93, "refractive_index": 1.61, "principal_refractive_indices": [1.566, 1.612, 1.645], "birefringence": 0.079, "reflectance_below_the_gap": 0.054, "electronic_polarisability_Å3_per_formula_unit": 14.8, "static_permittivity_tensor": [[7.59, 0, 0.38], [0, 7.84, 0], [0.38, 0, 13.1]], "electronic_permittivity_tensor": [[2.47, 0, 0.07], [0, 2.6, 0], [0.07, 0, 2.69]], "born_charges_e": [{"site": "Sr", "mean": 2.72, "tensor": [[2.75, 0, -0.02], [0, 2.75, 0], [0.09, 0, 2.67]]}, {"site": "Te", "mean": 4.36, "tensor": [[3.81, -0.64, 0.27], [-0.51, 4.38, 0.06], [0.2, 0.22, 4.88]]}, {"site": "F1", "mean": -0.98, "tensor": [[-1.31, -0.41, 0], [-0.39, -0.89, 0.03], [-0.05, -0.06, -0.74]]}, {"site": "F2", "mean": -1.25, "tensor": [[-0.93, -0.18, -0.55], [-0.22, -0.99, -0.47], [-0.74, -0.36, -1.84]]}, {"site": "F3", "mean": -1.16, "tensor": [[-1.41, -0.57, 0.49], [-0.84, -1.17, 0.49], [0.58, 0.39, -0.89]]}, {"site": "F4", "mean": -1.2, "tensor": [[-0.93, 0.4, 0.17], [0.16, -1.74, -0.5], [0.05, -0.61, -0.93]]}, {"site": "F5", "mean": -1.13, "tensor": [[-0.61, 0.21, -0.36], [0.04, -0.96, 0.72], [-0.09, 0.76, -1.82]]}], "infrared_active_frequencies_cm-1": [56, 61, 71, 78, 90, 97, 109, 112, 138, 138, 141, 170, 180, 185, 206, 222, 227, 235, 240, 259, 279, 280, 337, 340, 348, 362, 394, 425, 428, 488, 498, 507, 510, 552, 588, 595], "permittivity_that_each_adds": [0.0, 1.16, 0.39, 0.25, 1.58, 0.01, 0.23, 0.43, 0.2, 0.27, 0.08, 0.07, 0.01, 0.09, 0.05, 0.0, 0.0, 0.03, 0.02, 0.21, 0.1, 0.02, 0.26, 0.16, 0.2, 0.04, 0.29, 0.21, 0.24, 0.03, 0.03, 0.12, 0.09, 0.0, 0.01, 0.07], "other_optical_frequencies_cm-1": [43, 44, 66, 67, 75, 95, 100, 105, 105, 114, 115, 132, 134, 138, 156, 173, 184, 188, 216, 231, 237, 250, 267, 276, 289, 345, 348, 360, 367, 400, 435, 444, 462, 495, 497, 520, 533, 614, 621], "highest_polar_longitudinal_frequency_cm-1": 634}, "ground_state": {"method": "r²SCAN+rVV10", "program": "dft", "energy_above_hull_meV_per_atom": 0, "magnetic_order": "none"}, "notes_on_the_results": {"notes": ["Light that passes straight through the layers has indices of 1.612 and 1.615, which differ by 0.003.", "For a field straight across the layers the static permittivity is 8.55. Of the 6.93 that the ions add to the mean permittivity, 1.58 comes from the vibration at 90 cm⁻¹ (kinetic energy 56% Sr and 39% F) and 1.16 from that at 61 cm⁻¹ (60% F, 25% Te and 15% Sr). The polar vibrations' mean frequency, weighted by what each adds and taken over inverse squares, is 97 cm⁻¹.", "The lowest optical vibration's kinetic energy is 45% Te, 39% F and 16% Sr, and the highest one's 87% F and 13% Te.", "The structure's symmetry forbids piezoelectricity."]}, "run_times": {"this_property": ["r²SCAN+rVV10 finite-difference Γ-point phonons with their ground state (26 atoms, 36 k-points): 4.2 min on 16 vCPUs (Intel Xeon).", "r²SCAN DFPT permittivity and Born charges with their ground state (26 atoms, 36 k-points, further k-points of its own for the field's response): 22 s on 16 vCPUs (AMD EPYC).", "Together these used 73 vCPU-minutes."]}}